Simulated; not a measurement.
{"formula": "RhPt2Cu", "space_group": "I4/mmm", "property": "Bader charges", "method": {"name": "r²SCAN, with Bader's analysis of the density", "program": "our DFT code", "known_error": "In our tests on over 100 crystals, our DFT code's and VASP's mean charges of an element differed by 0.01 e in the median, and by about 0.3 e at most, in perchlorates, where our DFT code's match a calculation with all the electrons."}, "notes": ["A Bader charge is not an oxidation state: in a salt it's usually smaller, and in an alloy it also counts how the atoms share the space.", "Our own script averages the atoms' charges, and gives any maximum of the density on a bond between two like atoms of a non-metal or metalloid to those atoms.", "Electrons between the atoms, as in an electride, count as an atom's unless the density has a maximum there.", "The values leave out spin–orbit coupling."], "caution": "The crystal's structure or ground state is in some doubt; see the notes after the results.", "values": {"mean_charges_e": {"Rh": 0.17, "Pt": -0.28, "Cu": 0.4}, "mean_basin_volumes_Å3": {"Rh": 13.8, "Pt": 16.1, "Cu": 10.0}}, "structure": {"cell": {"a": 3.838, "c": 7.622}, "sites": [["Rh", "2a", 0, 0, 0], ["Pt", "4d", 0, 0.5, 0.25], ["Cu", "2b", 0, 0, 0.5]], "relaxed_in": "r²SCAN", "starting_structure": "a calculated one from the Alexandria database"}, "ground_state": {"method": "r²SCAN", "program": "our DFT code", "energy_above_hull_meV_per_atom": 29, "magnetic_order": "ferromagnetic", "kind_of_order_is_decided_in_this_method": false}, "notes_on_the_results": {"notes": ["The remaining notes are on the crystal's structure and ground state.", "The crystal lies 29 meV per atom above another structure of this formula, one from Alexandria in space group Cmmm.", "The magnetic order is undecided, since the lowest states are too close to rank with confidence. DFT often gives a metal weak moments that the real one lacks, so this one's may not be real.", "The moments vanish in a run with spin–orbit coupling, so the magnetic order that is given may exist only without it."]}, "run_times": {"this_property": ["Our DFT code, r²SCAN single point with Bader charges (4 atoms, 3,456 k-points, spin-polarised): 2.9 min on 4 vCPUs (Intel Xeon)."]}}